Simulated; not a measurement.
{"formula": "NaNbO3", "space_group": "Pbcm", "property": "relaxed structure and ground state", "method": {"name": "SCAN", "program": "VASP 6.6.1", "in_general": "The crystal is relaxed with density functional theory in VASP, a plane-wave PAW code, using SCAN, a meta-GGA functional, with spin. DFT starts from a learned potential's guess (PET-MAD or PET-OMat) where that lies near the starting structure, and from the starting structure too where the guess goes far. A few collinear magnetic orders are tried wherever a moment survives, and the relaxation keeps the starting symmetry unless such an order lowers it. All this is at 0 K, for perfectly ordered crystals, without zero-point energy, spin–orbit coupling, a Hubbard U or long-range dispersion forces. VASP gives the energies, forces and stresses, and our own optimiser moves the atoms and the cell, with the stress corrected for the finite cutoff."}, "structure": {"cell": {"a": 5.484, "b": 5.566, "c": 15.401}, "sites": [["Na", "4c", 0.2577, 0.25, 0], ["Na", "4d", 0.2597, 0.2025, 0.25], ["Nb", "8e", 0.2436, 0.7238, 0.1253], ["O", "4c", 0.6801, 0.25, 0], ["O", "4d", 0.178, 0.7768, 0.25], ["O", "8e", 0.0423, 0.0462, 0.1072], ["O", "8e", 0.4566, 0.0347, 0.6437]], "relaxed_in": "SCAN", "starting_structure": "a measured one from the Crystallography Open Database", "before_relaxation": {"space_group": "Pbcm", "cell": {"a": 5.501, "b": 5.562, "c": 15.537}, "sites": [["Na", "4c", 0.229, 0.25, 0], ["Na", "4d", 0.229, 0.217, 0.25], ["Nb", "8e", 0.2531, 0.7344, 0.1251], ["O", "4c", 0.678, 0.25, 0], ["O", "4d", 0.213, 0.778, 0.25], ["O", "8e", 0.035, 0.022, 0.113], ["O", "8e", 0.477, 0.051, 0.651]]}}, "values": {"volume_Å3_per_atom": 11.75, "density_g_per_cm3": 4.63, "formation_energy_eV_per_atom": -2.769, "band_gap_eV": 2.94, "least_direct_gap_eV": 2.95, "magnetic_order": "none"}, "measured": ["Measured at an unlisted temperature: a = 5.501 Å, b = 5.562 Å and c = 15.537 Å (Mishchuk et al., Inorganic Materials, 2004; COD 9014348). The relaxed volume is 1.1% smaller. In the measured cell, the relaxed fractional coordinates put every atom within 0.20 Å of its measured place."], "notes_on_the_results": {"notes": ["Relaxed NaNbO₃: space group Pbcm, 40 atoms in the primitive cell, 11.75 Å³ per atom, 4.63 g/cm³", "Neighbours: Na1 has 9 O (3 at 2.32 to 2.33 and 6 at 2.74 to 2.86 Å) [3 more O at 3.14 to 3.17 Å]. Na2 has 8 O at 2.41 to 2.65 Å [1 more O at 3.11 Å]. Nb has 6 O at 1.87 to 2.14 Å [NbO₆ octahedron, uneven bonds, angles 83 to 98°]. O1 has 2 Nb at 1.98 Å (156° apart) and 3 Na (1 at 2.32 and 2 at 2.80 Å). O2 has 2 Nb at 1.98 Å (153° apart) and 2 Na at 2.41 and 2.44 Å. O3 has 2 Nb at 1.87 and 2.13 Å and 3 Na (1 at 2.33, 1 at 2.65 and 1 at 2.86 Å). O4 has 2 Nb at 1.87 and 2.14 Å (160° apart) and 3 Na (1 at 2.45, 1 at 2.62 and 1 at 2.74 Å). The shortest Na–Nb distance is 3.27 Å, Na–Na 3.83 Å and Nb–Nb 3.84 Å.", "DFT ends in this structure both from the starting structure and from a learned potential's guess.", "Formation energy: −2.769 eV per atom, from bcc Na (space group Im-3m), bcc Nb (space group Im-3m) and O₂ molecules.", "Magnetism: no moments survive from a start with parallel spins.", "Band gap (SCAN): 2.94 eV, indirect, from the zone-boundary point k = (0.5, 0.5, 0) to Γ. The least direct gap is 2.95 eV, at Γ. Here k is in the reciprocal axes of the conventional cell."]}, "run_times": {"this_calculation": ["The learned potential PET-MAD, first guess at the structure, which DFT may not use (40 atoms): 10 s on 4 vCPUs (AMD EPYC).", "VASP, SCAN single point, 2 runs (40 atoms, 12 k-points, spin-polarised, light settings): 63 to 66 min each on 4 vCPUs (AMD EPYC).", "VASP, SCAN single point (40 atoms, 50 k-points): 8.5 min on 16 vCPUs (Intel Xeon).", "The learned potential PET-OMat, finite-difference Hessian to precondition DFT's relaxation, 2 runs (40 atoms): 16 to 18 s each on 4 vCPUs (AMD EPYC).", "VASP, SCAN relaxation, 2 runs (40 atoms): 20 min (9 k-points, 11 steps) and 36 min (12 k-points, 10 steps) on 16 vCPUs.", "VASP, SCAN single point with band energies (40 atoms, 18 k-points, bands at 86 k-points): 30 min on 16 vCPUs (Intel Xeon).", "Together these used 34 vCPU-hours."]}}